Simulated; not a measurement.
{"formula": "Ge4Se3S", "space_group": "Pmn2_1", "property": "point defect", "of": {"defect": "S vacancy"}, "method": {"name": "HSE06 supercell at one k-point, with the atoms held where r²SCAN left them after a search in PBEsol, and corrected for its size", "program": "VASP 6.6.1, with our DFT code for the band gap and the permittivities, our DFT code for the step to the valence-band top, and pydefect 0.10.1 for the correction", "known_error": "Seven anion vacancies' levels were 0.5 eV from measured ones on average. Any check of this hybrid's levels against measurement, here or in the notes, used r²SCAN's step from the supercell's highest filled level to the valence-band top. None was repeated with the hybrid's own step, which is used here. That step is calculated in our DFT code, and is taken to be the same in VASP. At its one k-point the perfect supercell has relaxed to a structure that differs by 0.08 Å (root mean square) from the crystal's own cell. The band edges are that cell's, and the supercell's may differ, so the levels' places in the gap are less sure."}, "caution": "Some of these results are doubtful; see the notes after them.", "structure": {"cell": {"a": 11.241, "b": 5.733, "c": 5.728}, "sites": [["Ge", "2a", 0, 0.2075, 0], ["Ge", "2a", 0, 0.7789, 0.5245], ["Ge", "4b", 0.2488, 0.7232, 0.0049], ["Se", "2a", 0, 0.2253, 0.4562], ["Se", "4b", 0.2499, 0.2704, 0.9542], ["S", "2a", 0, 0.7882, 0.9498]], "relaxed_in": "r²SCAN", "starting_structure": "a calculated one from the Alexandria database"}, "values": {"host_band_gap_eV": 1.17, "stable_charges": [1, 0], "further_charges_may_be_stable": true, "transition_levels": [{"charges": "+1/0", "above_valence_band_eV": 0.03, "below_conduction_band_eV": 1.14}]}, "ground_state": {"method": "r²SCAN", "program": "our DFT code", "energy_above_hull_meV_per_atom": 94, "magnetic_order": "none"}, "notes_on_the_results": {"notes": ["By its imaginary polar vibration the perfect crystal would distort at 0 K, and these numbers are for the undistorted form.", "Charges from +2 to 0 were calculated, in a supercell of 64 atoms whose images lie 11.5 Å apart. There, at one mean-value k-point, away from Γ, VASP relaxed seven defect structures with PBEsol, and then, with r²SCAN, the best at each charge that the defect held. A relaxation stops, often at its first step in the second functional, once it is predicted to gain under 4 meV more in the first or 8 meV in the second, and that gain is counted. One that runs out of steps may have up to 50 meV left. The size correction (after Kumagai and Oba) uses a static permittivity taken as 32 to 196 by axis. In our DFT code's perturbation theory with r²SCAN a polar vibration is imaginary, at 80i cm⁻¹, so the crystal has no static permittivity of its own, and that vibration is taken as real and very soft.", "VASP then ran HSE06 on three of the defect's structures and on the perfect cell, with the atoms held. Those are the states that were stable in r²SCAN or might become so, and the hybrid hasn't tested any other charge. The valence-band top is the perfect cell's highest level, moved by HSE06's own step from its k-point to the true top, and the gap of 1.2 eV is HSE06's by our DFT code. The step from the perfect cell's highest filled level to the valence-band top is 0.16 eV, by two HSE06 runs in our DFT code on r²SCAN's structures: the perfect supercell at its one k-point, and the crystal's own cell on a k-mesh. Having only one k-point shifts that level, usually downwards through the exact exchange, and counting the step from it cancels that error.", "As the Fermi level rises through the gap, the defect's charge goes from +1 to 0. (+1/0) lies 0.03 eV above the valence-band top and 1.14 eV below the conduction-band bottom. No negative state was found to be stable in the gap.", "Counting from the valence-band top, the study from r²SCAN's energies, in the same gap, has no level in the gap.", "At a charge of +1, with one unpaired electron and 57% of the atoms' spin on two Ge, its 4 nearest Ge (at first 2.42 to 2.84 Å away) move by up to 0.1 Å outwards and 0.6 Å inwards. At a charge of 0, its 4 nearest Ge (at first 2.42 to 2.84 Å away) move by up to 0.1 Å outwards and 0.9 Å inwards.", "No run was made at a negative charge, since the search stops where PBEsol shows no level of the defect's own for more electrons, so such a state isn't ruled out. Not every starting structure settled in the search for a distortion that traps an electron at a charge of +2, so a lower state at a charge of +1 may have been missed.", "The level (+1/0) lies so near the valence-band top that the charge +1 may not be stable.", "The remaining notes are on the crystal's structure and ground state.", "At its size, the gap in r²SCAN is typically 20 to 40% too narrow, by our tests, and can be under half the real one."]}, "run_times": {"this_property": ["Our DFT code, r²SCAN single point, 2 runs (16 atoms): 21 s (24 k-points) and 39 s (100 k-points) on 4 vCPUs (AMD EPYC).", "Our DFT code, HSE06 single point with band energies (16 atoms, 75 k-points, bands at 5 k-points): 5.9 min on 16 vCPUs (AMD EPYC).", "Our DFT code, r²SCAN single point with band energies (16 atoms, 75 k-points, bands at 4 k-points): 19 s on 4 vCPUs (AMD EPYC).", "Our DFT code, r²SCAN DFPT Γ-point phonons, permittivity and Born charges with their ground state (16 atoms, 64 k-points, 512-point k-mesh for the density and further k-points of its own for the field's response): 12 min on 16 vCPUs (AMD EPYC).", "pydefect, finite-size charge corrections, 8 runs: 2 to 4 s each on 4 vCPUs (AMD EPYC), summing to 20 s.", "Our DFT code, HSE06 single point of the perfect supercell for the step to the valence-band top (64 atoms, 1 k-point): 33 s on 16 vCPUs (Intel Xeon).", "Our DFT code, HSE06 single point with band edges for the step to the valence-band top (16 atoms, 75 k-points): 71 s on 16 vCPUs (Intel Xeon).", "Its runs, timed or not, include those on the perfect crystal, and the semilocal search for the defect's structures."]}}